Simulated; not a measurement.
{"material": "HfO2 with Ti on 6.25% of the cation sites, as a (001) film at 0% biaxial strain", "wanted": "its permittivity, stiffness and piezoelectric constants", "series": ["Fluorite oxides with 2 Ti on cation sites, in a cell of 32 formula units, as a (001) film at 0% strain: the host changes", "HfO2 with 2 X on cation sites, in a cell of 32 formula units, as a (001) film at 0% strain: the element X changes", "HfO2 with n Ti on cation sites, in a cell of 32 formula units, as a (001) film at 0% strain: the number n changes", "HfO2 with 2 Ti on cation sites, in a cell of 32 formula units, as a (001) film: the strain changes"], "method": "Plane-wave PAW DFT in our DFT code, at 0 K, in a neutral periodic cell of 32 formula units, Hf30Ti2O64, with a smooth cutoff centred at 570 eV (510 in HSE06). Structures were searched with the learned potential PET-MAD, and relaxed on the forces of r²SCAN+rVV10. The cations are in one fixed quasi-random arrangement. The search for the tetragonal phase leans against forms in which Hf and Zr lose their eighth bond, so such a form can lie lower. The film is a bulk cell with no surfaces, whose plane is held at this strain from the same composition's stress-free polar phase (positive is tensile). It can stretch and shear out of that plane. The other phases are clamped to that plane, each in the lowest of the orientations that fit it best. One that wasn't found may last in an orientation that fits less well. Values in r²SCAN, PBEsol and LDA are each relaxed again in that functional, on its own lattice. Gaps are between the last filled and the first empty level on four k-points that include Γ, after a search for lower electronic states, and HSE06's are on the r²SCAN+rVV10 structures. Optical permittivities and Born charges are by perturbation theory, on k-points that our DFT code refines. The ions' harmonic response, the stiffness and the Berry phases are by finite differences on the k-point (¼, ¼, ¼).", "definitions": "Permittivities are relative and at fixed strain, stiffnesses are at fixed field, and piezoelectric constants are the proper ones. All are those of one domain, with no part from moving walls, hopping defects or a change of phase. Axes 1, 2 and 3 are x, y and z, which lie along or near each cell's a, b and c. In the polar phase a is the long axis, and c points along the polarisation as counted from the fluorite structure. The tetragonal phase has a cell like the fluorite's, and its fourfold axis is that of its largest shift, which is usually a. d33f is along the normal of the film, with the plane across it clamped. A mean is a third of the trace. Stiffnesses are the slopes of the stress in the strained state, and C13 is that of σ3. The effective polar frequency is that at which one vibration with all the Born charges' strength would give the ions' part of the permittivity. The shifts are means along axis 3, for a field or a strain along it, and linearity is tested only there. Coordinations are Hoppe's effective ones.", "known_errors": ["Mean errors of r²SCAN+rVV10 against measurements at room temperature, with marks that were set beforehand: monoclinic and polar fluorites' static permittivity, 17% on 4 values (mark 25%); bulk yttria-stabilised zirconia's static permittivity, 21% on 4 values (mark 20%) and 44% on 1 change with doping, which misses; doped tetragonal and cubic films' static permittivity, 41% on 6 values (mark 25%), which misses; yttria-stabilised zirconia's optical permittivity, 9% on 1 value (mark 10%).", "For HfO2 and its alloys alone, the sizes were off by these amounts: static permittivity −31 to +145% (8 values).", "For ZrO2 and its alloys alone, the sizes were off by these amounts: static permittivity −11 to +27% (6 values); optical permittivity +9% (1 value).", "Laboratories differ by up to about half on these permittivities. Stiffnesses, piezoelectric constants, strained films and uncompensated vacancies weren't checked against measurements.", "Against denser k-meshes, in one or two doped cells, the semilocal permittivities, stiffnesses and e33 moved by 0.2% at most, and the shears' e by under 2%, but the one k-point splits tetragonal HfO2's two equal principal values by up to 6%.", "In 16 polar cells VASP, along our DFT code's patterns of shifts, differed on average by 2.9% in the ions' part of ε33, 3.7% in e33 and 0.6% in C33.", "In 3 doped hafnias, the standard deviation between two or three quasi-random arrangements was 0 to 2% in the monoclinic phase's mean static permittivity, 1 to 5% in the polar one's, 18 to 39% in the tetragonal one's and 7 to 43% in e33.", "In 5 doped zirconias, the standard deviation between two or three quasi-random arrangements was 0 to 1% in the monoclinic phase's mean static permittivity, 1 to 10% in the polar one's, 2 to 7% in the tetragonal one's and 3 to 32% in e33."], "doubts": ["Some of these results are doubtful; see the notes after them."], "phases": {"polar orthorhombic (Pca2₁)": {"mean_static_permittivity": {"r²SCAN+rVV10": 23.0, "r²SCAN": 24.2, "PBEsol": 24.5, "LDA": 22.8}, "static_permittivity_normal_to_the_film": {"r²SCAN+rVV10": 23.6, "r²SCAN": 25.1, "PBEsol": 24.5, "LDA": 22.4}, "static_permittivity_11_22_33": {"r²SCAN+rVV10": [20.3, 25.3, 23.6], "r²SCAN": [20.9, 26.5, 25.1], "PBEsol": [21.7, 27.4, 24.5], "LDA": [20.5, 25.6, 22.4]}, "mean_optical_permittivity": {"r²SCAN+rVV10": 4.87, "r²SCAN": 4.84, "PBEsol": 5.29, "LDA": 5.32}, "e33_C_per_m2": {"r²SCAN+rVV10": -1.57, "r²SCAN": -1.64, "PBEsol": -1.5, "LDA": -1.52}, "e31_C_per_m2": {"r²SCAN+rVV10": -2.19, "r²SCAN": -2.83, "PBEsol": -2.12, "LDA": -1.58}, "e32_C_per_m2": {"r²SCAN+rVV10": -1.76, "r²SCAN": -1.95, "PBEsol": -1.7, "LDA": -1.52}, "e15_C_per_m2": {"r²SCAN+rVV10": -0.38, "r²SCAN": -0.52, "PBEsol": -0.38, "LDA": -0.26}, "e24_C_per_m2": {"r²SCAN+rVV10": 0.65, "r²SCAN": 0.57, "PBEsol": 0.7, "LDA": 0.76}, "d33f_pm_per_V": {"r²SCAN+rVV10": -3.94, "r²SCAN": -4.19, "PBEsol": -3.93, "LDA": -3.81}, "C11_C22_C33_GPa": {"r²SCAN+rVV10": [377, 409, 401], "r²SCAN": [326, 400, 397], "PBEsol": [361, 390, 383], "LDA": [416, 414, 400]}, "C23_C13_C12_GPa": {"r²SCAN+rVV10": [127, 102, 140], "r²SCAN": [120, 82, 116], "PBEsol": [124, 103, 136], "LDA": [137, 126, 164]}, "C44_C55_C66_GPa": {"r²SCAN+rVV10": [96, 92, 138], "r²SCAN": [93, 81, 130], "PBEsol": [88, 85, 130], "LDA": [94, 98, 142]}, "gap_eV": {"r²SCAN+rVV10": 3.38, "r²SCAN": 3.38, "PBEsol": 3.0, "LDA": 3.02, "HSE06": 4.68}, "lattice_constants_A": {"r²SCAN+rVV10": [5.222, 4.999, 5.03], "r²SCAN": [5.242, 5.011, 5.046], "PBEsol": [5.219, 4.999, 5.028], "LDA": [5.17, 4.958, 4.982]}, "what_explains_them_in_r²SCAN+rVV10": {"angles_deg": [90.2, 90.0, 90.0], "volume_per_cation_site_A3": 32.82, "density_g_per_cm3": 10.235, "by_element": {"Ti": {"coordination": 6.0, "bond_A": 2.021, "bader_charge_e": 2.36, "mean_born_charge_e": 5.19, "shift_against_O_pm_per_MV_per_cm": 1.07, "shift_against_O_pm_per_percent_of_strain": -1.61}, "Hf": {"coordination": 6.8, "bond_A": 2.129, "bader_charge_e": 2.73, "mean_born_charge_e": 5.23, "shift_against_O_pm_per_MV_per_cm": 0.72, "shift_against_O_pm_per_percent_of_strain": -1.07}, "O": {"coordination": 3.4, "bond_A": 2.12, "bader_charge_e": -1.35, "mean_born_charge_e": -2.61}}, "mean_stress_in_the_plane_GPa": 0.0, "anions'_mean_polar_shift_A": 0.283, "effective_polar_frequency_per_cm": 301, "ions'_part_of_the_permittivity_33": {"linear": 18.8, "between fields of ±1 MV/cm": 18.8}, "with_the_ions_clamped": {"e33_C_per_m2": 0.64, "C33_GPa": 456}, "ions'_part_of_e33_C_per_m2": {"linear": -2.21, "between strains of ±0.5%": -2.21}}}, "tetragonal (P4₂/nmc)": {"orientation": "It has its fourfold axis in the film's plane.", "mean_static_permittivity": {"r²SCAN+rVV10": 32.8, "r²SCAN": 35.0, "PBEsol": 33.0, "LDA": 31.2}, "static_permittivity_normal_to_the_film": {"r²SCAN+rVV10": 41.6, "r²SCAN": 43.5, "PBEsol": 39.4, "LDA": 38.1}, "static_permittivity's_principal_values": {"r²SCAN+rVV10": [18.4, 38.3, 41.9], "r²SCAN": [18.7, 35.8, 50.6], "PBEsol": [20.0, 37.9, 41.3], "LDA": [19.5, 34.8, 39.2]}, "mean_optical_permittivity": {"r²SCAN+rVV10": 4.8, "r²SCAN": 4.76, "PBEsol": 5.22, "LDA": 5.26}, "gap_eV": {"r²SCAN+rVV10": 3.75, "r²SCAN": 3.76, "PBEsol": 3.31, "LDA": 3.29, "HSE06": 5.07}, "lattice_constants_A": {"r²SCAN+rVV10": [5.222, 4.999, 5.073], "r²SCAN": [5.242, 5.011, 5.098], "PBEsol": [5.219, 4.999, 5.074], "LDA": [5.17, 4.958, 5.026]}, "share_of_Hf_and_Zr_with_eight_bonds_of_those_that_vacancies_allow": {"r²SCAN+rVV10": 0.4, "r²SCAN": 0.27, "PBEsol": 0.33, "LDA": 0.4}, "what_explains_them_in_r²SCAN+rVV10": {"angles_deg": [92.0, 89.4, 90.0], "volume_per_cation_site_A3": 33.08, "density_g_per_cm3": 10.155, "by_element": {"Ti": {"coordination": 4.9, "bond_A": 1.924, "bader_charge_e": 2.35, "mean_born_charge_e": 5.17, "shift_against_O_pm_per_MV_per_cm": 1.54}, "Hf": {"coordination": 6.4, "bond_A": 2.122, "bader_charge_e": 2.73, "mean_born_charge_e": 5.23, "shift_against_O_pm_per_MV_per_cm": 1.62}, "O": {"coordination": 3.2, "bond_A": 2.107, "bader_charge_e": -1.35, "mean_born_charge_e": -2.62}}, "mean_stress_in_the_plane_GPa": -0.8, "anions'_mean_tetragonal_shift_along_a_b_c_A": [0.32, 0.0, 0.0], "effective_polar_frequency_per_cm": 241, "ions'_part_of_the_permittivity_33": {"linear": 36.7, "between fields of ±1 MV/cm": 37.9}}}, "monoclinic (P2₁/c)": {"orientation": "It has its long axis (when stress-free) along the film's normal and its twofold axis in the film's plane.", "mean_static_permittivity": {"r²SCAN+rVV10": 18.6, "r²SCAN": 19.0, "PBEsol": 19.5, "LDA": 18.6}, "static_permittivity_normal_to_the_film": {"r²SCAN+rVV10": 15.3, "r²SCAN": 15.8, "PBEsol": 16.0, "LDA": 15.1}, "static_permittivity's_principal_values": {"r²SCAN+rVV10": [14.8, 20.1, 20.8], "r²SCAN": [15.2, 20.7, 21.1], "PBEsol": [15.5, 21.0, 21.9], "LDA": [14.8, 19.9, 21.0]}, "mean_optical_permittivity": {"r²SCAN+rVV10": 4.74, "r²SCAN": 4.7, "PBEsol": 5.12, "LDA": 5.16}, "gap_eV": {"r²SCAN+rVV10": 3.45, "r²SCAN": 3.41, "PBEsol": 3.04, "LDA": 3.07, "HSE06": 4.72}, "lattice_constants_A": {"r²SCAN+rVV10": [5.222, 4.999, 5.228], "r²SCAN": [5.242, 5.011, 5.259], "PBEsol": [5.219, 4.999, 5.245], "LDA": [5.17, 4.958, 5.19]}, "what_explains_them_in_r²SCAN+rVV10": {"angles_deg": [98.7, 90.0, 90.0], "volume_per_cation_site_A3": 33.72, "density_g_per_cm3": 9.962, "by_element": {"Ti": {"coordination": 5.9, "bond_A": 2.016, "bader_charge_e": 2.35, "mean_born_charge_e": 5.07, "shift_against_O_pm_per_MV_per_cm": 0.61}, "Hf": {"coordination": 6.8, "bond_A": 2.124, "bader_charge_e": 2.72, "mean_born_charge_e": 5.16, "shift_against_O_pm_per_MV_per_cm": 0.4}, "O": {"coordination": 3.4, "bond_A": 2.117, "bader_charge_e": -1.35, "mean_born_charge_e": -2.58}}, "mean_stress_in_the_plane_GPa": -0.3, "effective_polar_frequency_per_cm": 341, "ions'_part_of_the_permittivity_33": {"linear": 10.8, "between fields of ±1 MV/cm": 10.8}}}}, "r²SCAN+rVV10_structure_of_the_polar_phase": {"cell_A": [[10.444, 0.0, 0.0], [0.0, 9.997, 0.0], [-0.002, -0.039, 10.06]], "fractional_positions": {"Ti": "0.9801 0.9959 0.9990; 0.7698 0.4962 0.7474", "Hf": "0.9833 0.9909 0.5001; 0.0148 0.7609 0.7528; 0.0165 0.7599 0.2484; 0.9813 0.4903 0.9972; 0.9839 0.4918 0.5017; 0.0135 0.2581 0.7492; 0.0157 0.2576 0.2503; 0.7670 0.9898 0.7518; 0.7679 0.9923 0.2473; 0.7365 0.7576 0.9996; 0.7342 0.7582 0.4998; 0.7673 0.4904 0.2511; 0.7331 0.2596 0.9977; 0.7352 0.2613 0.5037; 0.4847 0.9896 0.9993; 0.4846 0.9915 0.5003; 0.5149 0.7560 0.7478; 0.5169 0.7577 0.2501; 0.4839 0.4900 0.0008; 0.4843 0.4910 0.5011; 0.5173 0.2604 0.7510; 0.5176 0.2581 0.2514; 0.2654 0.9915 0.7516; 0.2664 0.9896 0.2501; 0.2318 0.7600 0.0015; 0.2331 0.7586 0.5007; 0.2649 0.4914 0.7507; 0.2658 0.4899 0.2490; 0.2340 0.2554 0.9979; 0.2342 0.2584 0.5001", "O": "0.8663 0.8533 0.8739; 0.8827 0.8543 0.6239; 0.8666 0.8545 0.3725; 0.8885 0.8596 0.1195; 0.9303 0.5872 0.8152; 0.8136 0.5873 0.5747; 0.9335 0.5900 0.3216; 0.8170 0.5899 0.0720; 0.8603 0.3604 0.8694; 0.8831 0.3565 0.6249; 0.8684 0.3535 0.3743; 0.8836 0.3518 0.1218; 0.9353 0.0881 0.8264; 0.8178 0.0910 0.5734; 0.9345 0.0888 0.3199; 0.8192 0.0862 0.0632; 0.6168 0.8878 0.8738; 0.6337 0.8956 0.6249; 0.6179 0.8954 0.3743; 0.6357 0.8930 0.1238; 0.6874 0.6482 0.8132; 0.5642 0.6636 0.5649; 0.6843 0.6596 0.3189; 0.5669 0.6604 0.0665; 0.6149 0.3925 0.8775; 0.6377 0.4001 0.6313; 0.6185 0.3952 0.3781; 0.6334 0.3948 0.1268; 0.6830 0.1577 0.8196; 0.5666 0.1638 0.5679; 0.6863 0.1612 0.3190; 0.5681 0.1583 0.0704; 0.3651 0.8540 0.8749; 0.3830 0.8546 0.6257; 0.3677 0.8536 0.3755; 0.3847 0.8543 0.1250; 0.4338 0.5881 0.8183; 0.3155 0.5890 0.5695; 0.4345 0.5872 0.3177; 0.3145 0.5882 0.0684; 0.3647 0.3546 0.8754; 0.3837 0.3551 0.6256; 0.3674 0.3543 0.3754; 0.3835 0.3526 0.1249; 0.4350 0.0887 0.8192; 0.3157 0.0882 0.5683; 0.4350 0.0884 0.3189; 0.3162 0.0873 0.0676; 0.1114 0.8998 0.8811; 0.1320 0.8954 0.6278; 0.1175 0.8952 0.3767; 0.1342 0.8929 0.1272; 0.1816 0.6620 0.8193; 0.0651 0.6617 0.5696; 0.1841 0.6604 0.3185; 0.0654 0.6574 0.0689; 0.1140 0.3938 0.8741; 0.1330 0.3951 0.6248; 0.1168 0.3949 0.3746; 0.1323 0.3882 0.1233; 0.1847 0.1631 0.8148; 0.0654 0.1610 0.5681; 0.1842 0.1609 0.3165; 0.0627 0.1474 0.0642"}}, "notes_on_the_results": {"doubts": ["In every method the tetragonal cell has distorted with the cell's own period, and only 27 to 40% of the Hf and Zr that could have eight bonds keep them. That can halve its permittivity."]}, "run_times": ["one phase's search with PET-MAD, and its r²SCAN+rVV10 relaxations in our DFT code, 3 runs (96 atoms): 227 to 421 s each on 4 vCPUs (AMD EPYC).", "one phase's search with PET-MAD, and its r²SCAN+rVV10 relaxations in our DFT code, 3 runs (96 atoms): 167 to 474 s each on 8 vCPUs (AMD EPYC).", "one phase's r²SCAN+rVV10 relaxations in our DFT code as a clamped film, with starts and steps from PET-MAD, 3 runs (96 atoms): 175 to 471 s each on 8 vCPUs (AMD EPYC, Intel Xeon).", "r²SCAN+rVV10 relaxations and responses to fields and strains, for 3 phases, in our DFT code (96 atoms): 5,232 s on 16 vCPUs (Intel Xeon).", "the phases relaxed again in r²SCAN, in our DFT code, with steps from PET-MAD (96 atoms): 698 s on 8 vCPUs (Intel Xeon).", "r²SCAN relaxations and responses to fields and strains, for 3 phases, in our DFT code (96 atoms): 2,783 s on 16 vCPUs (Intel Xeon 6975P-C).", "the phases relaxed again in PBEsol, in our DFT code, with steps from PET-MAD (96 atoms): 261 s on 8 vCPUs (AMD EPYC 9755).", "PBEsol relaxations and responses to fields and strains, for 3 phases, in our DFT code (96 atoms): 2,983 s on 16 vCPUs (AMD EPYC 9755).", "the phases relaxed again in LDA, in our DFT code, with steps from PET-MAD (96 atoms): 351 s on 8 vCPUs (AMD EPYC 9755).", "LDA relaxations and responses to fields and strains, for 3 phases, in our DFT code (96 atoms): 1,454 s on 16 vCPUs (AMD EPYC).", "HSE06 single points in our DFT code, with a search for lower electronic states (96 atoms): 905 s on 16 vCPUs (AMD EPYC)."]}